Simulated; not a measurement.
{"material": "amorphous SiO₂/largely crystalline HfO₂ with an oxide layer of 75% Ag and 25% Mg", "family": "dipole layers between amorphous silica and largely crystalline hafnia", "design": {"dopant": "Mg", "codopant": "Ag", "share": 75}, "added_cations_1e14_per_cm2": {"Ag": 5.44, "Mg": 1.81}, "method": "Learned potentials made this structure. NEP89 quenched the two films, and PET-MAD relaxed them, and then, with every mass set to 25 u, melted the middle of the stack at 5000 K, held it at 3200 K for 4.5 ps, cooled it to 1400 K in 9 ps and then to 100 K, and relaxed it. r²SCAN at 500 eV (PAW, Γ point, dipole correction) then relaxed it for up to 12 steps, towards 0.12 eV/Å. Atoms tagged 0 stayed where the potentials put them, and those tagged 2 moved as one body. The undoped stacks' and crystalline oxides' values were calculated beforehand in the DFT code, with the same PAW files. A threshold shift is the vacuum step of a blank, which is the same stack with a layer of HfO₂, less this stack's.", "check_against_measurements": "This method missed its check: for six elements, differences between mean shifts were 0.32 V off, where 0.25 was allowed and predicting no change gives 0.44. That supports a large change's direction, and not its size. The other quantities are unchecked. No measured shift was compared for Ag.", "limits": "There is no silicon channel, gate metal or fixed charge, and the layer was put at the interface by hand. The potentials have no explicit long-range electrostatics. PET-MAD's energies favour large dipoles more than r²SCAN's do, so it probably exaggerates differences between layers. The slab's free faces can set its gap. The melt's height is fixed by an assumed volume for each oxide, which the added thickness mostly repeats.", "note": "This is one small glass. Its step scatters from glass to glass by 0.6 to 1.2 V, depending on the layer, so only the mean of many is a prediction. A state's shares are as the DFT code divides it among the atoms, and another division would give other shares.", "zero_of_the_shifts": "The blank only adds HfO₂ to HfO₂, which should shift nothing, yet its vacuum step lies 0.26 ± 0.05 V from that of the stack with no layer, for an unknown cause. So the zero of these shifts is unsure by about that much, and those from the blank were mostly more negative than the measured ones.", "threshold_shift_of_all_cells_V": {"mean": -0.831, "standard_error": 0.078, "cells": 123, "mean_from_the_stack_with_no_layer": -0.569}, "r2SCAN": {"vacuum_step_hafnia_less_silica_eV": -0.799, "slab_gap_eV": 2.434, "highest_filled_state_shares": {"O": 0.49, "Si": 0.01, "Hf": 0.02, "Ag": 0.48, "Mg": 0.0}, "lowest_empty_state_shares": {"O": 0.4, "Si": 0.02, "Hf": 0.04, "Ag": 0.54, "Mg": 0.01}, "threshold_shift_V": -0.43, "largest_force_left_eV_per_angstrom": 0.135, "dopants": {"Ag": {"effective_coordination_number": 2.96, "oxygen_bond_angstrom": 2.259, "share_of_its_oxygens_on_Si": 0.47, "share_of_its_oxygens_on_Hf": 0.53}, "Mg": {"effective_coordination_number": 3.84, "oxygen_bond_angstrom": 1.959, "share_of_its_oxygens_on_Si": 0.67, "share_of_its_oxygens_on_Hf": 0.33}}, "Si_O_Si_bridges": 45, "oxygens_on_one_Si": 6, "O_O_bonds": 0}, "structure_from_the_learned_potentials": {"cell_angstrom": [10.5, 10.5, 28.0], "elements": "O Si O O Si Si O O O O O Si O Si O Si O O Si O O O O Si Si O Si O Si O Si O O O Si Si O O Si O O O Si O Si O Si Si Si O O O Si Si O O O Si O O O O O O O Si O O O O O O O O O Hf Hf O O O O O O O O Hf O O O O O O O Hf O O O O O O Hf Hf O O O O Hf O Hf Hf O O O Hf Hf O O O O Hf O O O Hf O Hf O O O Hf Hf Hf O Hf O Hf O Hf Hf Hf Hf O O Hf O Ag Ag Ag Mg O O Ag O Mg Ag Ag O", "tags": "1000001100100110001011011011110010101011100100010011000011100010000010102122111222221221122212122111122111111221111212211121222222222211112211111111111111111", "positions_angstrom": [[8.364, 9.397, 9.496], [5.124, 1.172, 6.103], [5.323, 3.706, 8.441], [8.865, 1.651, 5.806], [7.66, 2.62, 6.324], [10.136, 1.412, 6.776], [7.901, 1.557, 12.133], [3.792, 0.504, 10.354], [8.237, 4.099, 6.072], [4.528, 6.225, 8.447], [10.141, 9.095, 11.7], [8.641, 9.618, 7.932], [7.549, 8.554, 5.081], [3.755, 1.022, 11.923], [2.914, 2.475, 11.908], [0.167, 6.698, 8.467], [8.772, 8.165, 7.23], [3.753, 8.69, 8.908], [2.924, 10.042, 9.336], [9.89, 0.076, 7.654], [9.194, 3.251, 10.424], [5.289, 1.42, 12.341], [0.75, 8.021, 7.67], [9.754, 7.552, 11.407], [0.472, 10.411, 11.181], [2.434, 0.303, 7.966], [7.297, 8.668, 10.477], [8.111, 7.583, 11.371], [2.326, 3.607, 10.836], [3.393, 4.352, 9.897], [5.025, 7.752, 8.491], [9.002, 6.321, 5.262], [6.352, 1.686, 10.058], [10.246, 2.674, 7.804], [8.52, 3.158, 11.955], [6.013, 2.256, 8.637], [7.416, 4.238, 12.226], [3.163, 4.462, 7.043], [10.283, 2.437, 9.514], [1.522, 4.614, 11.8], [6.643, 9.847, 11.399], [3.552, 1.296, 5.722], [1.809, 5.321, 6.741], [1.642, 9.704, 10.266], [9.44, 5.14, 6.29], [1.423, 5.681, 8.294], [2.34, 0.419, 6.356], [1.111, 5.631, 13.011], [8.935, 7.883, 5.622], [7.305, 10.165, 7.208], [10.202, 0.922, 10.139], [10.305, 6.533, 12.542], [4.047, 4.688, 8.435], [1.264, 8.144, 6.121], [5.156, 1.198, 7.74], [0.493, 4.634, 6.021], [6.162, 7.917, 9.629], [6.552, 0.98, 11.464], [9.64, 3.025, 13.114], [9.471, 5.82, 7.768], [0.996, 1.225, 5.951], [10.416, 8.448, 5.218], [2.338, 6.64, 13.289], [2.024, 6.709, 5.875], [6.22, 2.295, 5.612], [6.49, 9.203, 6.16], [7.465, 2.416, 7.928], [5.609, 8.139, 7.015], [10.316, 7.058, 9.974], [2.268, 9.375, 5.834], [1.292, 2.913, 9.834], [5.518, 10.246, 5.425], [4.478, 5.045, 22.869], [2.711, 0.157, 17.796], [6.962, 10.294, 21.102], [8.437, 3.295, 22.488], [9.586, 6.806, 18.698], [3.178, 8.29, 18.459], [3.017, 5.956, 16.408], [1.713, 3.291, 21.103], [4.48, 8.543, 22.866], [6.96, 3.296, 21.106], [9.685, 3.303, 20.901], [4.481, 1.544, 22.866], [5.741, 6.777, 17.233], [5.848, 5.045, 21.396], [4.438, 10.296, 20.909], [8.19, 3.536, 16.991], [8.326, 6.598, 16.957], [1.713, 6.791, 21.105], [2.038, 1.539, 22.916], [9.732, 1.547, 22.855], [8.387, 8.711, 18.444], [0.599, 5.042, 21.388], [0.164, 10.317, 17.166], [7.292, 8.546, 22.917], [2.037, 5.039, 22.918], [0.386, 1.583, 19.188], [3.159, 5.167, 18.972], [1.476, 1.502, 15.175], [1.408, 1.602, 17.14], [0.602, 8.54, 21.386], [4.434, 6.797, 20.91], [5.703, 5.063, 19.278], [0.354, 8.582, 19.238], [0.317, 3.399, 17.205], [3.335, 7.137, 14.888], [2.253, 8.792, 15.477], [7.006, 8.438, 16.974], [0.603, 1.541, 21.385], [7.293, 1.544, 22.916], [5.158, 1.528, 19.204], [5.182, 7.198, 14.338], [9.498, 10.401, 18.838], [4.425, 3.387, 18.721], [2.038, 8.543, 22.916], [0.637, 6.866, 17.327], [6.962, 6.794, 21.106], [1.715, 10.292, 21.1], [1.72, 4.939, 17.591], [5.598, 8.48, 19.32], [7.609, 9.224, 15.342], [9.731, 5.047, 22.862], [9.424, 3.254, 18.71], [9.733, 8.543, 22.857], [8.438, 6.793, 22.49], [4.433, 3.3, 20.911], [9.685, 6.796, 20.901], [7.291, 5.044, 22.919], [3.183, 3.29, 22.495], [8.439, 10.293, 22.486], [5.85, 1.544, 21.394], [9.688, 10.295, 20.901], [3.185, 10.291, 22.492], [0.385, 5.093, 19.209], [6.968, 5.058, 17.577], [2.782, 3.039, 17.618], [4.435, 6.778, 18.796], [3.185, 6.79, 22.495], [5.851, 8.545, 21.394], [4.465, 10.15, 18.715], [8.353, 1.488, 18.688], [8.374, 5.063, 19.044], [1.54, 8.784, 17.429], [3.426, 10.425, 13.041], [9.703, 5.74, 15.409], [7.955, 0.427, 14.171], [6.433, 5.762, 13.316], [0.945, 2.58, 13.582], [0.868, 0.664, 12.553], [0.837, 4.712, 14.307], [5.482, 9.41, 13.906], [5.697, 10.002, 17.181], [1.862, 10.353, 14.145], [6.802, 1.506, 16.81], [8.702, 3.171, 15.005], [5.566, 3.642, 17.161]]}, "structure_after_r2SCAN": {"cell_angstrom": [10.5, 10.5, 28.0], "elements": "O Si O O Si Si O O O O O Si O Si O Si O O Si O O O O Si Si O Si O Si O Si O O O Si Si O O Si O O O Si O Si O Si Si Si O O O Si Si O O O Si O O O O O O O Si O O O O O O O O O Hf Hf O O O O O O O O Hf O O O O O O O Hf O O O O O O Hf Hf O O O O Hf O Hf Hf O O O Hf Hf O O O O Hf O O O Hf O Hf O O O Hf Hf Hf O Hf O Hf O Hf Hf Hf Hf O O Hf O Ag Ag Ag Mg O O Ag O Mg Ag Ag O", "tags": "1000001100100110001011011011110010101011100100010011000011100010000010102122111222221221122212122111122111111221111212211121222222222211112211111111111111111", "positions_angstrom": [[8.391, 9.377, 9.489], [5.124, 1.172, 6.103], [5.323, 3.706, 8.441], [8.865, 1.651, 5.806], [7.66, 2.62, 6.324], [10.136, 1.412, 6.776], [7.949, 1.758, 12.061], [3.837, 0.529, 10.26], [8.237, 4.099, 6.072], [4.528, 6.225, 8.447], [10.154, 9.124, 11.634], [8.641, 9.618, 7.932], [7.549, 8.554, 5.081], [3.806, 1.051, 11.817], [2.974, 2.489, 11.799], [0.167, 6.698, 8.467], [8.772, 8.165, 7.23], [3.753, 8.69, 8.908], [2.942, 10.044, 9.309], [9.89, 0.076, 7.654], [9.094, 3.35, 10.211], [5.322, 1.447, 12.316], [0.75, 8.021, 7.67], [9.761, 7.58, 11.386], [0.422, 10.441, 11.02], [2.434, 0.303, 7.966], [7.305, 8.702, 10.485], [8.123, 7.601, 11.366], [2.323, 3.661, 10.846], [3.35, 4.417, 9.889], [5.025, 7.752, 8.491], [9.002, 6.321, 5.262], [6.355, 1.69, 10.048], [10.246, 2.674, 7.804], [8.48, 3.364, 11.746], [6.013, 2.256, 8.637], [7.328, 4.408, 11.959], [3.163, 4.462, 7.043], [10.242, 2.49, 9.468], [1.554, 4.512, 12.017], [6.758, 9.924, 11.409], [3.552, 1.296, 5.722], [1.809, 5.321, 6.741], [1.624, 9.727, 10.183], [9.44, 5.14, 6.29], [1.423, 5.681, 8.294], [2.34, 0.419, 6.356], [1.172, 5.734, 13.089], [8.935, 7.883, 5.622], [7.305, 10.165, 7.208], [10.121, 0.959, 10.021], [10.305, 6.573, 12.56], [4.047, 4.688, 8.435], [1.264, 8.144, 6.121], [5.156, 1.198, 7.74], [0.493, 4.634, 6.021], [6.149, 7.97, 9.643], [6.626, 1.047, 11.471], [9.706, 3.429, 12.797], [9.471, 5.82, 7.768], [0.996, 1.225, 5.951], [10.416, 8.448, 5.218], [2.408, 6.755, 13.023], [2.024, 6.709, 5.875], [6.22, 2.295, 5.612], [6.49, 9.203, 6.16], [7.465, 2.416, 7.928], [5.609, 8.139, 7.015], [10.334, 7.029, 9.985], [2.268, 9.375, 5.834], [1.209, 3.0, 9.913], [5.518, 10.246, 5.425], [4.167, 5.293, 22.186], [2.393, 0.41, 17.24], [6.651, 10.542, 20.418], [8.126, 3.542, 21.805], [9.279, 7.035, 18.066], [2.843, 8.607, 18.038], [2.897, 6.483, 16.111], [1.401, 3.539, 20.419], [4.169, 8.791, 22.182], [6.648, 3.543, 20.423], [9.374, 3.551, 20.218], [4.169, 1.792, 22.183], [5.383, 7.036, 16.558], [5.536, 5.293, 20.713], [4.127, 10.544, 20.226], [7.817, 3.803, 16.419], [7.954, 6.904, 16.419], [1.402, 7.039, 20.422], [1.727, 1.787, 22.233], [9.421, 1.794, 22.171], [8.079, 8.916, 18.044], [0.288, 5.29, 20.704], [-0.111, 10.516, 16.521], [6.981, 8.794, 22.234], [1.726, 5.287, 22.234], [0.066, 1.807, 18.556], [2.759, 5.355, 18.316], [1.36, 1.719, 14.708], [1.109, 1.852, 16.624], [0.291, 8.788, 20.702], [4.123, 7.044, 20.227], [5.338, 5.326, 18.603], [0.058, 8.818, 18.593], [-0.058, 3.59, 16.579], [3.435, 7.498, 14.508], [2.139, 8.994, 15.012], [6.643, 8.687, 16.659], [0.292, 1.788, 20.702], [6.982, 1.791, 22.233], [4.85, 1.792, 18.513], [5.222, 7.518, 13.766], [9.188, 10.629, 18.166], [4.067, 3.65, 18.04], [1.727, 8.79, 22.233], [0.293, 7.128, 16.655], [6.65, 7.042, 20.423], [1.404, 10.54, 20.416], [1.339, 5.205, 16.784], [5.352, 8.737, 18.574], [7.568, 9.54, 15.18], [9.42, 5.295, 22.179], [9.078, 3.513, 18.081], [9.422, 8.791, 22.174], [8.127, 7.04, 21.806], [4.122, 3.548, 20.228], [9.374, 7.043, 20.217], [6.98, 5.292, 22.236], [2.872, 3.538, 21.812], [8.128, 10.541, 21.803], [5.539, 1.792, 20.711], [9.377, 10.543, 20.217], [2.874, 10.538, 21.809], [0.057, 5.317, 18.483], [6.614, 5.334, 16.959], [2.46, 3.32, 16.904], [3.976, 6.957, 18.062], [2.873, 7.038, 21.812], [5.54, 8.793, 20.711], [4.136, 10.406, 18.08], [8.046, 1.71, 18.016], [8.028, 5.318, 18.434], [1.263, 8.994, 16.878], [3.382, 10.446, 12.864], [8.887, 6.464, 14.467], [8.137, 0.73, 14.127], [6.401, 5.97, 12.985], [0.933, 2.641, 13.098], [0.806, 0.791, 12.308], [0.929, 5.12, 14.545], [5.449, 9.873, 14.012], [5.267, 10.235, 16.456], [1.769, 10.525, 13.866], [6.401, 1.812, 16.162], [8.702, 3.558, 14.61], [5.192, 3.957, 16.472]]}, "run_times": ["melt and quench of 2 cells with the learned potential PET-MAD, 64 runs (157 atoms): 2,581 to 6,597 s each on 4 vCPUs (AMD EPYC, Intel Xeon).", "r²SCAN relaxation, 125 runs (157 atoms): 120 to 1,118 s each on 16 vCPUs (AMD EPYC, Intel Xeon).", "HSE06 single point, 4 runs (157 atoms): 373 to 488 s each on 16 vCPUs (AMD EPYC)."]}